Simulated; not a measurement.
{"material": "amorphous SiO₂/largely crystalline HfO₂ with an oxide layer of 75% Mo and 25% Pa", "family": "dipole layers between amorphous silica and largely crystalline hafnia", "design": {"dopant": "Pa", "codopant": "Mo", "share": 75}, "added_cations_1e14_per_cm2": {"Mo": 5.44, "Pa": 1.81}, "method": "Learned potentials made this structure. NEP89 quenched the two films, and PET-MAD relaxed them, and then, with every mass set to 25 u, melted the middle of the stack at 5000 K, held it at 3200 K for 4.5 ps, cooled it to 1400 K in 9 ps and then to 100 K, and relaxed it. r²SCAN at 500 eV (PAW, Γ point, dipole correction) then relaxed it for up to 12 steps, towards 0.12 eV/Å. Atoms tagged 0 stayed where the potentials put them, and those tagged 2 moved as one body. The undoped stacks' and crystalline oxides' values were calculated beforehand in the DFT code, with the same PAW files. A threshold shift is the vacuum step of a blank, which is the same stack with a layer of HfO₂, less this stack's.", "check_against_measurements": "This method missed its check: for six elements, differences between mean shifts were 0.32 V off, where 0.25 was allowed and predicting no change gives 0.44. That supports a large change's direction, and not its size. The other quantities are unchecked. No measured shift was compared for Mo. No measured shift was compared for Pa.", "limits": "There is no silicon channel, gate metal or fixed charge, and the layer was put at the interface by hand. The potentials have no explicit long-range electrostatics. PET-MAD's energies favour large dipoles more than r²SCAN's do, so it probably exaggerates differences between layers. The slab's free faces can set its gap. The melt's height is fixed by an assumed volume for each oxide, which the added thickness mostly repeats.", "note": "This is one small glass. Its step scatters from glass to glass by 0.6 to 1.2 V, depending on the layer, so only the mean of many is a prediction. A state's shares are as the DFT code divides it among the atoms, and another division would give other shares.", "zero_of_the_shifts": "The blank only adds HfO₂ to HfO₂, which should shift nothing, yet its vacuum step lies 0.26 ± 0.05 V from that of the stack with no layer, for an unknown cause. So the zero of these shifts is unsure by about that much, and those from the blank were mostly more negative than the measured ones. This layer's mean shift is negative from the blank and positive from the stack with no layer, so the calculation doesn't show which way it moves a threshold.", "threshold_shift_of_all_cells_V": {"mean": -0.238, "standard_error": 0.08, "cells": 124, "mean_from_the_stack_with_no_layer": 0.026}, "left_out_of_the_mean_because": "the gap was under 0.2 eV", "r2SCAN": {"vacuum_step_hafnia_less_silica_eV": -3.309, "slab_gap_eV": 0.057, "highest_filled_state_shares": {"O": 0.95, "Si": 0.05, "Hf": 0.0, "Mo": 0.0, "Pa": 0.0}, "lowest_empty_state_shares": {"O": 0.36, "Si": 0.0, "Hf": 0.03, "Mo": 0.6, "Pa": 0.02}, "threshold_shift_V": 1.92, "largest_force_left_eV_per_angstrom": 0.409, "dopants": {"Mo": {"effective_coordination_number": 3.94, "oxygen_bond_angstrom": 1.798, "share_of_its_oxygens_on_Si": 0.04, "share_of_its_oxygens_on_Hf": 0.62}, "Pa": {"effective_coordination_number": 5.47, "oxygen_bond_angstrom": 2.177, "share_of_its_oxygens_on_Si": 0.18, "share_of_its_oxygens_on_Hf": 0.73}}, "Si_O_Si_bridges": 47, "oxygens_on_one_Si": 3, "O_O_bonds": 0}, "structure_from_the_learned_potentials": {"cell_angstrom": [10.5, 10.5, 31.0], "elements": "O O O Si O O Si Si O O O O O O Si O O Si Si O O O Si O O Si Si Si Si O O O Si Si O O O O O O O O O Si O Si O O O O O O Si Si Si O Si O Si O Si O O Si O Si Si O O O O O O O Hf O O O Hf O O O Hf O O O O Hf Hf Hf O Hf Hf Hf O Hf Hf O Hf O Hf Hf O O O Hf Hf O O O O O Hf O O O Hf O O O Hf Hf O Hf O Hf Hf O O O O O O O O O Hf O O O O O O O O O O Mo Mo O O O O O O O O O O Pa O Mo O O Mo O O Mo O Pa Mo O O O O", "tags": "0010101110110011100001100000111101010111100011001100110001111111000011002121222112111212221121211121112122122111121222122221211111122211222212121111111111111111111111111111111", "positions_angstrom": [[1.993, 1.491, 9.07], [4.124, 2.274, 7.673], [2.036, 8.216, 12.526], [9.264, 4.665, 6.149], [8.606, 9.734, 10.727], [5.684, 2.677, 5.642], [4.788, 9.758, 9.721], [3.625, 3.773, 11.415], [8.115, 1.624, 10.121], [8.797, 4.752, 7.703], [7.177, 8.515, 12.483], [0.96, 5.672, 9.775], [2.145, 7.383, 8.133], [10.11, 0.345, 8.825], [6.549, 4.713, 11.098], [9.92, 8.663, 12.664], [3.582, 3.562, 9.827], [0.971, 0.713, 8.062], [4.201, 2.12, 6.067], [4.209, 0.537, 5.705], [8.827, 8.846, 6.158], [3.478, 2.306, 12.098], [8.585, 0.249, 9.44], [0.707, 1.694, 6.78], [6.186, 9.282, 6.138], [2.077, 8.446, 6.9], [9.853, 7.606, 6.468], [4.667, 9.713, 6.526], [4.43, 1.005, 12.156], [4.652, 7.792, 12.227], [7.714, 3.812, 11.768], [6.621, 4.483, 9.476], [0.854, 7.152, 9.098], [9.003, 2.958, 11.092], [7.365, 2.613, 7.772], [5.102, 4.337, 11.748], [4.688, 10.034, 8.114], [5.034, 0.608, 10.671], [0.307, 6.283, 12.19], [0.654, 8.18, 10.334], [3.64, 10.217, 12.72], [10.065, 7.369, 8.094], [2.804, 2.816, 5.494], [7.881, 3.848, 8.69], [5.93, 8.648, 10.108], [8.941, 1.465, 13.65], [1.689, 9.894, 7.505], [1.978, 3.761, 7.771], [10.461, 3.77, 11.559], [6.689, 6.313, 11.288], [3.549, 8.567, 6.225], [7.71, 10.076, 8.162], [3.404, 8.802, 11.957], [0.866, 5.045, 11.3], [2.926, 2.761, 8.64], [8.186, 3.61, 5.476], [1.425, 3.113, 6.386], [3.404, 9.131, 10.345], [8.522, 9.385, 12.305], [8.373, 10.453, 13.57], [6.117, 7.792, 11.503], [9.374, 1.784, 12.184], [5.482, 1.365, 13.377], [0.579, 7.841, 11.929], [9.304, 6.249, 5.732], [7.235, 2.443, 6.15], [7.643, 9.903, 6.551], [7.726, 0.898, 5.859], [9.16, 3.643, 9.634], [2.403, 4.731, 11.822], [0.268, 4.088, 5.815], [0.856, 7.983, 5.917], [8.379, 4.767, 25.472], [9.484, 8.214, 21.811], [1.835, 3.014, 25.096], [9.475, 2.686, 19.781], [8.377, 1.268, 25.468], [0.363, 10.016, 23.711], [9.75, 8.265, 23.997], [4.398, 3.191, 19.65], [1.428, 10.038, 19.754], [0.361, 3.017, 23.709], [2.833, 6.355, 21.473], [0.494, 4.589, 14.471], [9.3, 4.736, 21.85], [3.086, 10.022, 23.513], [6.925, 8.227, 21.604], [1.835, 10.015, 25.098], [1.836, 6.514, 25.092], [7.086, 6.515, 25.1], [4.18, 4.8, 21.901], [0.307, 1.205, 20.257], [4.502, 8.267, 23.994], [2.8, 9.996, 21.376], [3.13, 8.267, 25.464], [8.029, 10.031, 21.428], [5.442, 8.294, 20.122], [6.945, 1.314, 21.597], [7.082, 3.014, 25.097], [4.08, 10.008, 19.779], [8.194, 2.927, 21.363], [3.047, 2.544, 17.974], [0.687, 1.266, 25.524], [8.119, 4.591, 18.51], [3.13, 4.764, 25.462], [9.749, 1.265, 23.997], [6.078, 4.504, 19.131], [5.938, 8.269, 25.524], [5.611, 3.014, 23.706], [5.601, 5.348, 14.748], [9.497, 1.264, 21.906], [6.937, 2.514, 19.322], [5.481, 1.185, 20.087], [3.088, 6.517, 23.508], [1.742, 4.758, 21.222], [5.614, 6.517, 23.71], [4.497, 1.264, 23.997], [0.688, 4.768, 25.522], [4.917, 5.721, 17.864], [8.337, 10.016, 23.513], [7.085, 10.015, 25.096], [9.747, 4.766, 23.997], [8.38, 8.265, 25.47], [2.918, 3.134, 21.335], [0.689, 8.263, 25.523], [0.182, 8.4, 20.074], [8.516, 2.383, 17.982], [6.833, 4.436, 21.088], [3.239, 6.133, 16.256], [9.34, 6.879, 19.51], [1.71, 1.257, 21.73], [8.336, 6.515, 23.514], [0.364, 6.515, 23.702], [5.937, 4.765, 25.521], [2.439, 0.677, 17.415], [1.896, 2.412, 19.557], [4.5, 4.765, 23.992], [5.936, 1.265, 25.523], [3.083, 3.011, 23.509], [3.128, 1.267, 25.472], [6.506, 6.533, 19.706], [8.333, 3.019, 23.512], [4.265, 8.322, 21.83], [5.616, 10.016, 23.704], [5.239, 8.665, 17.974], [4.248, 1.284, 21.724], [1.483, 7.019, 18.906], [0.171, 3.336, 15.524], [0.796, 10.097, 17.241], [0.081, 5.577, 17.113], [10.432, 8.711, 17.921], [1.701, 8.146, 21.436], [3.984, 3.217, 15.877], [6.12, 3.812, 17.016], [1.525, 3.032, 16.616], [2.587, 4.668, 18.333], [4.708, 10.291, 15.802], [9.434, 10.067, 20.029], [9.116, 3.527, 16.445], [7.997, 6.358, 21.334], [7.773, 2.357, 14.362], [4.118, 9.905, 17.414], [0.544, 9.966, 15.605], [7.356, 1.179, 16.833], [2.898, 6.346, 18.086], [4.734, 1.214, 17.999], [10.263, 1.791, 14.613], [9.097, 6.026, 17.836], [10.23, 1.039, 17.87], [6.073, 1.688, 15.328], [4.776, 4.846, 16.114], [3.825, 6.87, 19.711], [6.621, 9.994, 19.884], [2.656, 8.795, 17.304], [8.146, 6.893, 16.747]]}, "structure_after_r2SCAN": {"cell_angstrom": [10.5, 10.5, 31.0], "elements": "O O O Si O O Si Si O O O O O O Si O O Si Si O O O Si O O Si Si Si Si O O O Si Si O O O O O O O O O Si O Si O O O O O O Si Si Si O Si O Si O Si O O Si O Si Si O O O O O O O Hf O O O Hf O O O Hf O O O O Hf Hf Hf O Hf Hf Hf O Hf Hf O Hf O Hf Hf O O O Hf Hf O O O O O Hf O O O Hf O O O Hf Hf O Hf O Hf Hf O O O O O O O O O Hf O O O O O O O O O O Mo Mo O O O O O O O O O O Pa O Mo O O Mo O O Mo O Pa Mo O O O O", "tags": "0010101110110011100001100000111101010111100011001100110001111111000011002121222112111212221121211121112122122111121222122221211111122211222212121111111111111111111111111111111", "positions_angstrom": [[1.993, 1.491, 9.07], [4.124, 2.274, 7.673], [2.028, 8.291, 12.551], [9.264, 4.665, 6.149], [8.613, 9.635, 10.672], [5.684, 2.677, 5.642], [4.802, 9.709, 9.696], [3.697, 3.708, 11.428], [8.108, 1.543, 10.203], [8.797, 4.752, 7.703], [7.095, 8.542, 12.481], [0.975, 5.671, 9.788], [2.145, 7.383, 8.133], [10.11, 0.345, 8.825], [6.599, 4.682, 11.132], [9.869, 8.534, 12.654], [3.639, 3.472, 9.853], [0.971, 0.713, 8.062], [4.201, 2.12, 6.067], [4.209, 0.537, 5.705], [8.827, 8.846, 6.158], [3.686, 2.261, 12.189], [8.591, 0.221, 9.424], [0.707, 1.694, 6.78], [6.186, 9.282, 6.138], [2.077, 8.446, 6.9], [9.853, 7.606, 6.468], [4.667, 9.713, 6.526], [4.587, 0.924, 12.146], [4.62, 7.709, 12.199], [7.738, 3.721, 11.777], [6.655, 4.492, 9.513], [0.854, 7.152, 9.098], [9.025, 2.889, 11.061], [7.365, 2.613, 7.772], [5.134, 4.363, 11.755], [4.688, 10.034, 8.114], [5.118, 0.538, 10.649], [0.446, 6.244, 12.253], [0.659, 8.156, 10.356], [3.748, 10.177, 12.74], [10.065, 7.369, 8.094], [2.804, 2.816, 5.494], [7.881, 3.848, 8.69], [5.906, 8.549, 10.078], [9.222, 1.319, 13.55], [1.689, 9.894, 7.505], [1.978, 3.761, 7.771], [10.421, 3.803, 11.556], [6.773, 6.283, 11.363], [3.549, 8.567, 6.225], [7.71, 10.076, 8.162], [3.419, 8.79, 11.953], [0.907, 5.011, 11.295], [2.926, 2.761, 8.64], [8.186, 3.61, 5.476], [1.425, 3.113, 6.386], [3.408, 9.136, 10.353], [8.508, 9.27, 12.223], [8.432, 10.385, 13.5], [6.09, 7.728, 11.485], [9.597, 1.7, 12.097], [5.778, 1.101, 13.291], [0.614, 7.803, 11.941], [9.304, 6.249, 5.732], [7.235, 2.443, 6.15], [7.643, 9.903, 6.551], [7.726, 0.898, 5.859], [9.168, 3.544, 9.595], [2.43, 4.616, 11.798], [0.268, 4.088, 5.815], [0.856, 7.983, 5.917], [9.012, 3.901, 25.154], [10.141, 7.314, 21.453], [2.468, 2.149, 24.778], [10.118, 1.843, 19.495], [9.01, 0.402, 25.15], [0.997, 9.15, 23.393], [10.383, 7.399, 23.68], [5.038, 2.344, 19.365], [2.087, 9.214, 19.441], [0.995, 2.151, 23.391], [3.436, 5.509, 21.16], [1.33, 3.921, 14.221], [9.966, 3.87, 21.542], [3.72, 9.156, 23.195], [7.598, 7.369, 21.298], [2.469, 9.15, 24.781], [2.469, 5.648, 24.774], [7.72, 5.649, 24.782], [4.796, 3.95, 21.573], [0.952, 0.369, 19.947], [5.135, 7.401, 23.677], [3.439, 9.151, 21.059], [3.763, 7.402, 25.147], [8.678, 9.177, 21.111], [6.107, 7.446, 19.844], [7.581, 0.446, 21.317], [7.716, 2.149, 24.779], [4.727, 9.171, 19.453], [8.814, 2.08, 21.063], [3.747, 1.717, 17.675], [1.32, 0.4, 25.207], [8.747, 3.788, 18.419], [3.763, 3.899, 25.145], [10.383, 0.4, 23.679], [6.702, 3.714, 18.906], [6.572, 7.403, 25.207], [6.245, 2.148, 23.389], [6.338, 4.596, 14.568], [10.131, 0.411, 21.595], [7.586, 1.694, 19.108], [6.13, 0.34, 19.793], [3.722, 5.651, 23.191], [2.355, 3.904, 20.919], [6.248, 5.651, 23.392], [5.13, 0.399, 23.679], [1.322, 3.902, 25.204], [5.571, 4.945, 17.628], [8.971, 9.15, 23.196], [7.718, 9.15, 24.779], [10.381, 3.9, 23.68], [9.013, 7.4, 25.152], [3.545, 2.292, 21.02], [1.322, 7.397, 25.205], [0.852, 7.562, 19.698], [9.106, 1.704, 17.726], [7.494, 3.638, 20.869], [3.944, 5.316, 15.966], [10.065, 5.98, 19.099], [2.341, 0.407, 21.432], [8.97, 5.65, 23.196], [0.997, 5.649, 23.385], [6.571, 3.9, 25.204], [3.116, -0.131, 17.118], [2.556, 1.57, 19.248], [5.134, 3.899, 23.675], [6.569, 0.399, 25.205], [3.716, 2.145, 23.192], [3.762, 0.401, 25.155], [7.166, 5.712, 19.45], [8.967, 2.153, 23.195], [4.909, 7.495, 21.528], [6.249, 9.151, 23.386], [5.912, 7.811, 17.688], [4.885, 0.422, 21.416], [2.191, 6.211, 18.662], [0.864, 2.764, 15.319], [1.429, 9.391, 16.916], [0.957, 5.01, 16.738], [11.114, 7.974, 17.577], [2.338, 7.316, 21.128], [4.674, 2.421, 15.695], [6.801, 3.04, 16.854], [2.206, 2.203, 16.282], [3.23, 3.844, 18.061], [5.392, 9.428, 15.534], [10.089, 9.219, 19.719], [9.895, 3.12, 16.436], [8.743, 5.514, 20.955], [8.147, 2.166, 14.413], [4.774, 9.04, 17.145], [1.149, 9.319, 15.281], [8.055, 0.465, 16.549], [3.582, 5.512, 17.805], [5.429, 0.391, 17.677], [10.607, 1.324, 14.475], [9.868, 5.04, 17.432], [10.871, 0.297, 17.573], [6.641, 0.886, 15.131], [5.472, 4.067, 15.89], [4.491, 6.022, 19.452], [7.268, 9.155, 19.589], [3.318, 7.977, 16.966], [8.893, 5.971, 16.439]]}, "run_times": ["melt and quench of 2 cells with the learned potential PET-MAD, 64 runs (175 atoms): 2,319 to 5,600 s each on 4 vCPUs (AMD EPYC, Intel Xeon).", "r²SCAN relaxation, 127 runs (175 atoms): 278 to 2,631 s each on 16 vCPUs (AMD EPYC, Intel Xeon).", "HSE06 single point, 4 runs (175 atoms): 526 to 1,227 s each on 16 vCPUs (AMD EPYC, Intel Xeon)."]}